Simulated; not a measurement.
{"formula": "RaSr2P2", "space_group": "P-3m1", "property": "refractive index and optical absorption", "method": {"name": "r²SCAN+rVV10 by independent particles, moved to HSE06's gap, without excitons, local fields, phonons or spin–orbit coupling", "program": "dft", "known_error": "In our tests on 54 crystals with direct gaps over 1.2 eV, it missed the refractive index measured below the gap by 3% on average, while Abbe numbers were about a quarter too high, and absorption near the edge was often only half the measured."}, "notes": ["The onsets share the error of HSE06's gap. In our tests on 150 semiconductors to which it gave 1 to 4 eV, HSE06 missed the measured gap by 0.3 eV on average, and was up to about 1 eV too narrow in ionic ones.", "The remaining notes are on the crystal's structure and ground state.", "Nearly all the compounds of Ra from which the hull is built are copies of like elements' compounds, so a missing competing phase is likelier than usual.", "The gap in r²SCAN+rVV10 is typically 20 to 30% too narrow, by our tests."], "caution": "Some of these results are doubtful; see the notes after them.", "values": {"refractive_index_at_long_wavelengths": 2.48, "electronic_permittivity": 6.17, "refractive_index_at_589_nm": 2.9, "birefringence_at_long_wavelengths": 0.054, "birefringence_at_589_nm": 0.004, "abbe_number": null, "onset_of_direct_absorption_at_1_per_μm_eV": 2.15, "onset_above_band_gap_eV": 0.02, "onset_of_direct_absorption_at_10_per_μm_eV": 2.65, "direct_absorption_at_589_nm_per_μm": 0, "efficiency_of_an_ideal_solar_cell_0.5_μm_thick_by_direct_absorption_percent": 19.1}, "structure": {"cell": {"a": 5.024, "c": 8.044}, "sites": [["Ra", "1a", 0, 0, 0], ["Sr", "2d", "1/3", "2/3", 0.3556], ["P", "2d", "1/3", "2/3", 0.7481]], "relaxed_in": "r²SCAN+rVV10", "starting_structure": "a guess, made by putting other elements into another crystal's structure, with its cell estimated from like compounds, by learned potentials and a fit to DFT's volumes"}, "ground_state": {"method": "r²SCAN+rVV10", "program": "dft", "energy_above_hull_meV_per_atom": 0, "magnetic_order": "none"}, "notes_on_the_results": {"notes": ["Every transition is moved up by 0.44 eV, which makes the least direct gap 2.14 eV, as in HSE06. That is also its band gap.", "The transition across r²SCAN+rVV10's least direct gap, at M, is weak: its Kane energy 2|p|²/m is 0.56 eV, as a mean over polarisations (0.84 across c and 0.00 along c). The first transition at that point whose mean Kane energy is 1 eV or more lies 0.98 eV higher.", "Some polarisation reaches 1 per μm at 2.14 eV, and at 2.38 eV all of them do, a spread of 0.24 eV. By axis, it is first reached at 2.14 eV across c and 2.38 eV along c.", "Up to 9 eV, the mean ε₂, smoothed by 0.1 eV, has peaks of 8.5 at 3.7 eV, 8.4 at 4.5 eV, 6.2 at 6.3 eV and 2.8 at 8.0 eV.", "The mean index rises by 0.4177 from 656 to 486 nm, for an Abbe number of 4.6, which doesn't count, since the crystal absorbs at or near those wavelengths.", "Sunlight (AM1.5G) offers 11.8 mA/cm² above the band gap of 2.14 eV, of which a film 500 nm thick on a mirror, with no reflection at its front, absorbs 11.3. With only the radiative loss of a perfect absorber with that gap, a film's efficiency would be 19.1%.", "Spin–orbit coupling, which is left out, narrows the least direct gap by 0.05 eV, and may move the onsets by as much. The absorption at 589 nm could then be much stronger."]}, "run_times": {"this_property": ["HSE06 single point with band energies (5 atoms, 75 k-points, bands at 6 k-points): 14 s on 16 vCPUs (Intel Xeon).", "r²SCAN+rVV10 single point with independent-particle optics, 2 runs (5 atoms, 144 k-points): 14 s (1 k-point for the optics, 26 empty bands) and 3.1 min (46 empty bands, k·p interpolation between the k-points) on 4 vCPUs (Intel Xeon).", "Together these used 17 vCPU-minutes."]}}